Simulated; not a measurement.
{"formula": "LiNi6O6F", "space_group": "I4/mmm", "property": "magnetic ground state among collinear orders", "method": {"name": "r²SCAN+U (U = 2.4 eV on Ni)", "program": "dft", "known_error": "On oxides and halides with a U in our tests, it told rightly whether a magnet has a net moment or is an antiferromagnet in 158 of 184, missed measured ordered moments by 0.3 μB on average, and gave an order to 10 of 11 that really have none. Its competing phases and elements may have used any of our builds. Put on one zero, their energies agreed within 0.13 meV per atom in nine of ten, but about one magnetic run in fifty ended in another state."}, "notes": ["The moments are spins alone, and a site's is that within a sphere whose radius is about 0.4 of its atom's shortest bond.", "A label such as Ni1 counts that element's sites, in the structure's order.", "In our tests on oxides of divalent Mn or Ni, the gap in r²SCAN with a U was mostly too narrow, by up to 1.8 eV."], "caution": "Some of these results are doubtful; see the notes after them.", "values": {"magnetic_order": "antiferromagnetic", "kind_of_order_is_decided_in_this_method": true, "net_moment_μB_per_formula_unit": 0.0, "site_moments_μB": {"Ni1": [1.66, -1.66], "Ni2": [1.66, -1.66], "Ni3": [1.66, -1.66], "O1": [0.04, -0.04]}, "list_of_orders": [{"order": "the ground state's order (spins opposed in half of the Ni1–Ni3 pairs at 2.94 Å, all of the Ni1–Ni1 pairs at 4.18 Å, all of the Ni2–Ni2 pairs at 4.18 Å, all of the Ni3–Ni3 pairs at 4.18 Å, all of the Ni2–Ni3 pairs at 4.18 Å, all of the Ni1–Ni2 pairs at 4.22 Å and all of the Ni3–Ni3 pairs at 4.24 Å)", "energy_meV_per_magnetic_atom": -101}, {"order": "spins opposed in half of the Ni1–Ni3 pairs at 2.94 Å, all of the Ni1–Ni1 pairs at 4.18 Å, all of the Ni2–Ni2 pairs at 4.18 Å, all of the Ni3–Ni3 pairs at 4.18 Å, all of the Ni2–Ni3 pairs at 4.18 Å, all of the Ni1–Ni2 pairs at 4.22 Å and none of the Ni3–Ni3 pairs at 4.24 Å", "energy_meV_per_magnetic_atom": -99}, {"order": "spins opposed in half of the Ni1–Ni3 pairs at 2.94 Å, all of the Ni1–Ni1 pairs at 4.18 Å, all of the Ni2–Ni2 pairs at 4.18 Å, all of the Ni3–Ni3 pairs at 4.18 Å, all of the Ni2–Ni3 pairs at 4.18 Å, none of the Ni1–Ni2 pairs at 4.22 Å and all of the Ni3–Ni3 pairs at 4.24 Å", "energy_meV_per_magnetic_atom": -90}, {"order": "parallel spins", "energy_meV_per_magnetic_atom": 0}]}, "structure": {"cell": {"a": 2.944, "c": 29.312}, "sites": [["Li", "2a", 0, 0, 0], ["Ni", "4e", 0, 0, 0.1425], ["Ni", "4e", 0, 0, 0.2857], ["Ni", "4e", 0, 0, 0.4278], ["O", "4e", 0, 0, 0.0709], ["O", "4e", 0, 0, 0.2142], ["O", "4e", 0, 0, 0.3572], ["F", "2b", 0, 0, 0.5]], "relaxed_in": "r²SCAN+U (U = 2.4 eV on Ni)", "starting_structure": "a calculated one from the Materials Project"}, "ground_state": {"method": "r²SCAN+U", "program": "dft", "energy_above_hull_meV_per_atom": 30}, "notes_on_the_results": {"notes": ["By their coarse meshes of k-points, the list's energies can be several meV off.", "Spins are opposed in half of the Ni1–Ni3 pairs at 2.93 Å and in half of the Ni1–Ni1 pairs at 2.94 Å. The pairs that O or F bridges at over 140° are Ni–O–Ni at 4.16 Å (178 to 180°) and 4.20 Å (180°), all opposed; and Ni–F–Ni at 4.23 Å (180°), all opposed.", "This is the lowest state found from 43 collinear starts. The list's distances and energies, per Ni, are from rougher runs with fewer k-points, on the structure relaxed from parallel spins. With the two compared states relaxed and with the full k-points, this state lies 103 meV per Ni below parallel spins. The list leaves out further states, from −88 up."]}}